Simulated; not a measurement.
{"title": "Selective deposition: MoO₂Cl₂ [dichlorodioxomolybdenum] on a layer of the inhibitor Hhfac [hexafluoroacetylacetone (enol)] on amorphous Si₃N₄ with 4.3 NH₂ and 4.3 NH per nm²", "layer": {"each_molecule_binds_by": "Hhfac + NH₂* → C₅HO₂F₆* + NH₃", "molecules_in_the_full_cell": 2, "molecules_per_nm2": 1.7, "note": "The layer is taken as given here, whether or not it would form and last at a process's temperature."}, "notation": "A star marks what is bound to the surface, and an inhibitor's group is written as its formula in square brackets.", "series": [{"series": "Selective deposition: MoO₂Cl₂ [dichlorodioxomolybdenum] on a layer of Hhfac [hexafluoroacetylacetone (enol)] on each surface", "what_changes": "the surface"}, {"series": "Selective deposition: each precursor on a layer of Hhfac [hexafluoroacetylacetone (enol)] on amorphous Si₃N₄ with 4.3 NH₂ and 4.3 NH per nm²", "what_changes": "the precursor"}, {"series": "Selective deposition: MoO₂Cl₂ [dichlorodioxomolybdenum] on a layer of each inhibitor on amorphous Si₃N₄ with 4.3 NH₂ and 4.3 NH per nm²", "what_changes": "the inhibitor"}], "method": {"slab": "The slab was cut from a glass that learned NEP potentials quenched from the melt, and that r²SCAN+rVV10 relaxed to zero stress. Its lower part is held, and the cut bonds there are capped with H. The learned PET-MAD-S 1.6 annealed both the glass and the slab's top, and r²SCAN+rVV10 then chose among several forms. Learned potentials proposed the layer's packing. For this record DFT relaxed all but the 39 held atoms of the slab's 127 (Si₃₁C₁₀H₂₆N₄₄O₄F₁₂), in a periodic cell of 10.73 by 10.87 Å at 87° (1.16 nm²) that is 27.5 Å high. Those atoms and that height are the full layer's.", "dft": "Plane-wave PAW DFT, with a cutoff of 570 eV (around which the plane waves fade out), the Γ point alone, Gaussian smearing of 0.01 eV and a dipole correction. Each gas is one molecule in a box, at the same cutoff. Structures were converged on r²SCAN+rVV10's own forces, to 0.05 eV/Å, or at worst 0.1, unless a doubt says otherwise, by our optimiser, in which a learned potential only chooses the next point. Each energy is then a single point with a search for lower electronic states, magnetic ones included. The values in HSE06-D3(BJ), optB88-vdW and rev-vdW-DF2 are such single points on r²SCAN+rVV10's structures, and not those methods' own minima or saddles.", "search": "The structures were proposed by the potential PET-MAD (PET-MAD-S 1.6, learned from r²SCAN without spin), with D3(BJ) added. For binding, the whole precursor was dropped on the layer from up to 32 starts, and the lowest were briefly annealed with the layer. A reaction's own start counts as bound too, unless the potential's way in to it has a hump that would hinder it. A lower start behind such a hump is noted, or listed as a reaction if it binds by over 1.8 eV. Each search's energies count from the lowest, in DFT, of a few forms of the layer alone, among them any lower one that it had itself made. These reactions were searched, unless a note says otherwise: up to three sorts with the face itself, at the roomiest places that the layer leaves, and the likeliest of a few sorts of attack on the inhibitor. For each, the precursor was lowered into the layer from up to 32 starts, held with its bonds half made, and annealed. The lowest structures were climbed to saddles, or scanned along those bonds. Where the top was low, the precursor was also drawn back out by stages, to look for a higher point on its way in. DFT then converged the best path's top and its products, but didn't follow the path between them. A saddle has a negative curvature in DFT along the reacting bonds, and may have soft unstable motions besides. Where none was reached, the top is a structure that springs held, without the springs' energy, which can lie above or below the true saddle. Where the way in has a top too, the values are for the one whose free energy at 500 K is estimated to be higher, and each rate takes whichever is higher by its own method and temperature. A second learned potential also annealed some of the best structures, and its structure is used where DFT found that clearly lower. A lower pose or path, or another reaction altogether, may exist.", "warnings": "The optimiser's points go through the program's interface for dynamics, which can warn of a trajectory's energy whenever the search jumps to an unrelated structure. A real change of electronic state at a given structure shows against its single point, and is then listed as a doubt.", "states": "All of these are r²SCAN+rVV10's, unless a key names another method. An atom's number is its place in the cell, and a bonded neighbour is any atom within about 1.3 times the sum of the covalent radii, which at a saddle can be a mere contact. Energies count from the surface before the step, with any arriving gas far away. A slab's gap and edges are those of the whole thin slab at its k-points, surface states and underside included, so they aren't the material's own. The dipole is the whole cell's, and is positive where its positive end is on top. The room above a site is the mean distance to the inhibitors' nearest heavy atom from points 1.5, 3 and 4.5 Å above it, each counted up to 6 Å. Positions are those of the precursor and the atoms that hold it, with the vacuum along +z.", "rates": "Rates are by transition-state theory, from each named method's energies on r²SCAN+rVV10's structures, with a value for each temperature. The spread is the range of the methods' logarithms. rev-vdW-DF2 and optB88-vdW are close kin, so their agreement shows little. Gases are ideal, with their translation, rigid rotation, symmetry number and spin. Calculated vibrations are r²SCAN+rVV10's harmonic ones, of the whole molecule and of the surface's light atoms that it engages. A small imaginary one counts as real, and any under 50 cm⁻¹ is raised to that. Estimated vibrations come from a rule of ours, which turns a gas's rigid motions into soft vibrations and is fitted to calculated ones, so their prefactors are only typical ones. On 919 calculated states, most of them outside that fit, it misses the free energy's thermal part by 12% on average (about 13-fold in a rate at 280 °C), and by far more with bulky ligands, so it's shifted to match a like calculated state where there is one. Every site is taken to cover 0.2 nm², to match the calculated one, to ignore its neighbours and to trap each molecule that strikes it while it's empty. Desorption follows from that by detailed balance. “At once” marks a constant over kT/h, about 10¹³ s⁻¹, where this theory fails and no spread is given. A reaction's rate is how fast an unreacted site is converted for good, if that were its only reaction. A product can fall back until its by-product leaves, or until a further step uses it up, which is assumed to take a second. Only the time that a site spends unreacted is counted, so a rate can exceed that step's. The rate includes the wait for a molecule, so it can't exceed the collisions, and methods that all reach that limit may still differ on the barrier. Tunnelling, other conformers and a weakly bound molecule's free gliding are left out, so the spread isn't the whole error. These are single steps on an ideal face, and not rates of growth."}, "known_errors": ["This method's transition states missed our check against measurements: r²SCAN+rVV10 put 18 of 19, mostly of small molecules on silicon and metals, lower against the gas than experiments do, and was off by 0.38 eV on average (76% of their mean size, or 3.7 decades in a rate at 250 °C), and rev-vdW-DF2 by 0.30 eV (59%). A second check judged r²SCAN+rVV10's mean errors by pass marks that we fixed beforehand. Its measurements are mostly of small molecules, and its desorptions mostly of weakly bound ones, near 200 K. The 55 free-energy barriers to desorption from metals were 22% off, mostly too high, which passes, but is no better than guessing one value for all (rev-vdW-DF2 was 30% off, mostly too low, and misses). Without Au and Ag r²SCAN+rVV10's error is 32%, which would miss. The 31 on bare oxides and graphite were 18% off, which passes (rev-vdW-DF2 was 29% off, and misses). The 20 prefactors of desorption were 1.5 decades off, mostly too high, which only just passes, but is no better than guessing one value for all. The 16 free-energy barriers to a first reaction on metals were 26% off, mostly too low, which misses (rev-vdW-DF2 was 26% off, mostly too low, and misses). The 14 free-energy barriers to a layer's decomposition on metals were 51% off, mostly too high, which misses, and is no better than guessing one value for all (rev-vdW-DF2 was 50% off, and misses). The worst was four times too high, in a perfect layer that left its fragments no free site, and 3 more layers gave no value. The 10 chances that a precursor reacts at a collision were 4.2 decades off, too high in 8, which misses, and is no better than guessing one value for all (rev-vdW-DF2 was 4.0 decades off, too high in 8, and misses). About half of those references are our estimates from the dose that saturates a face, whereas the calculation is for its best site. The 12 chances that H₂ or CH₄ reacts at a collision with a metal were 1.6 decades off, too high in 12, which passes (rev-vdW-DF2 was 1.0 decades off, too high in 10, and passes). The 43 full layers' densities were 27% off, which misses. On metals the outcome was right for 42 of 43 molecules that react on heating, and 18 of 27 that leave whole, which misses. Another 5 of its slowest cases hadn't ended. No rate was checked for a precursor of Mo, Ru or Hf, on a native oxide, or for any precursor on a layer.", "The layer is one packing in a small periodic cell, on an ideal slab, and a missing molecule repeats in every cell. A real layer has a range of gaps, and boundaries and dirt, and can spread aside to make room. A co-reactant can also change it, as by hydrolysing a silane's remaining ligands. So these numbers don't say whether a real film grows. No barrier in a layer has been checked against a measurement.", "Forty cases on layers were searched again, from another seed and with twice the effort. In r²SCAN+rVV10, 76 bound states moved by 0.06 eV on average (5% of the binding), and three were lower by 0.2 to 0.9 eV. 126 reactions' tops moved by 0.15 eV (13% of their mean distance from the gas's level): 12 were lower by 0.2 to 1.3 eV, and 14 higher by 0.2 to 1.0. So the fastest rate at 250 °C moved over a hundredfold on 17 of 75 faces. Both searches share their potentials and their rules for sites, and can miss the same path.", "Outside the rates, energies are electronic ones, extrapolated to no smearing, with no zero-point, thermal or entropy terms and no spin–orbit coupling. They hold for this slab and coverage, and the slab's size wasn't varied for this case.", "These are calculated steps on ideal slabs, and no forecast of whether or where a film grows, even where the methods agree. A rule that we built on such steps called 22 of 50 published cases of selective deposition rightly (44%), where always saying “no selectivity” gets 25.", "The Si₃N₄ slab isn't in its lowest form. The values here count from the slab as it was prepared, unless they say otherwise."], "doubts": ["This is one patch of 1.2 nm² of one glass, whose sites differ from each other and from other patches'. Its top has tetrahedra that share an edge, which may be unusually reactive."], "on_the_full_layer": {"the_layer_alone": {"room_above_the_roomiest_site_Å": 2.5, "gap_eV": {"r²SCAN+rVV10": 1.52, "HSE06-D3(BJ)": 2.53}, "band_edges_from_the_vacuum_eV": {"r²SCAN+rVV10": {"highest_filled": -5.36, "lowest_empty": -3.85}, "HSE06-D3(BJ)": {"highest_filled": -5.97, "lowest_empty": -3.43}}, "dipole_e_Å": -0.03}, "binding": {"value": {"quantity": "adsorption energy of the whole precursor, which is negative where it binds", "eV": {"r²SCAN+rVV10": -0.48, "HSE06-D3(BJ)": -0.45, "optB88-vdW": -0.53, "rev-vdW-DF2": -0.33}, "agreement": "The slab's 4 methods with dispersion agree on the sign, and span 0.20 eV, or 42% of r²SCAN+rVV10's value."}, "held_by": "no bond or hydrogen bond, going by distances", "shortest_distances_Å": {"its Mo to an inhibitor's F": 3.06}, "height_of_its_Mo_above_the_undisturbed_layer's_highest_heavy_atom_Å": 0.3, "bader_charge_of_the_bound_molecule_e": 0.02}, "reactions": [{"sort": "exchange of its Cl with the face's N–H", "equation": "N–H* + MoO₂Cl₂ → N–MoO₂Cl* + HCl", "outcome": "DFT converged a saddle, which in the learned potential leads from the whole precursor to the products. On the way in between the inhibitors, the potential found no hump that lay above both its own top of the reaction and a level 1.1 eV under the gas.", "values": [{"quantity": "energy of the saddle, from the layer and the gas apart", "eV": {"r²SCAN+rVV10": 0.47, "HSE06-D3(BJ)": 0.55, "optB88-vdW": 0.53, "rev-vdW-DF2": 0.75}, "agreement": "The slab's 4 methods with dispersion agree on the sign, and span 0.28 eV, or 60% of r²SCAN+rVV10's value."}, {"quantity": "barrier, from the bound precursor to the saddle", "eV": {"r²SCAN+rVV10": 0.95, "HSE06-D3(BJ)": 0.99, "optB88-vdW": 1.06, "rev-vdW-DF2": 1.09}, "agreement": "The slab's 4 methods with dispersion span 0.14 eV, or 15% of r²SCAN+rVV10's value."}, {"quantity": "reaction energy with all the products on the surface, from the layer and the gas apart", "eV": {"r²SCAN+rVV10": 0.14, "HSE06-D3(BJ)": 0.21, "optB88-vdW": 0.15, "rev-vdW-DF2": 0.43}, "agreement": "The slab's 4 methods with dispersion agree on the sign, and span 0.29 eV, or 207% of r²SCAN+rVV10's value."}, {"quantity": "reaction energy with its last product in the gas, from the layer and the gas apart", "eV": {"r²SCAN+rVV10": 0.4, "HSE06-D3(BJ)": 0.39, "optB88-vdW": 0.39, "rev-vdW-DF2": 0.58}, "agreement": "The slab's 4 methods with dispersion agree on the sign, and span 0.19 eV, or 47% of r²SCAN+rVV10's value."}], "states": [{"state": "the reaction's top", "energy_eV": 0.47, "lengths_Å": {"Mo128–N72": 2.02, "N72–H90": 1.55, "Mo128–Cl132": 3.11, "H90–Cl132": 1.41}, "height_of_its_Mo_above_the_undisturbed_layer's_highest_heavy_atom_Å": -2.3, "bonded_neighbours_Å": {"N72": "Si59 1.79, Si69 1.79, Mo128 2.02", "H90": "Cl132 1.41", "Mo128": "O129 1.68, O130 1.68, N72 2.02, Cl131 2.30", "Cl132": "H90 1.41"}, "bader_charges_e": {"N72": -2.0, "H90": 0.4, "Mo128": 2.53, "Cl132": -0.48}, "gap_eV": {"r²SCAN+rVV10": 1.53, "HSE06-D3(BJ)": 2.49}, "dipole_e_Å": -0.54}, {"state": "the products on the surface", "energy_eV": 0.14, "lengths_Å": {"Mo128–N72": 1.93, "N72–H90": 3.91, "Mo128–Cl132": 4.36, "H90–Cl132": 1.3}, "height_of_its_Mo_above_the_undisturbed_layer's_highest_heavy_atom_Å": -2.3, "bonded_neighbours_Å": {"N72": "Si69 1.78, Si59 1.78, Mo128 1.93", "H90": "Cl132 1.30", "Mo128": "O130 1.69, O129 1.69, N72 1.93, Cl131 2.33", "Cl132": "H90 1.30"}, "bader_charges_e": {"N72": -1.99, "H90": 0.34, "Mo128": 2.52, "Cl132": -0.36}, "gap_eV": {"r²SCAN+rVV10": 1.54, "HSE06-D3(BJ)": 2.51}, "dipole_e_Å": -0.41}, {"state": "the surface without what leaves", "energy_eV": 0.4, "lengths_Å": {"Mo128–N72": 1.91}, "height_of_its_Mo_above_the_undisturbed_layer's_highest_heavy_atom_Å": -2.3, "bonded_neighbours_Å": {"N72": "Si69 1.77, Si59 1.78, Mo128 1.91", "Mo128": "O130 1.69, O129 1.70, N72 1.91, Cl131 2.29"}, "bader_charges_e": {"N72": -1.99, "Mo128": 2.52}, "gap_eV": {"r²SCAN+rVV10": 1.66, "HSE06-D3(BJ)": 2.64}, "dipole_e_Å": -0.46}], "positions_Å": {"the reaction's top": "Si59 -0.10 8.54 12.41; Si69 2.14 9.37 12.83; N72 0.84 8.79 13.92; H90 -0.27 9.64 14.58; Mo128 1.28 8.20 15.80; O129 2.17 6.77 15.66; O130 2.47 9.36 16.08; Cl131 0.34 8.11 17.89; Cl132 -1.27 9.95 15.52"}}, {"sort": "an attack at the O that anchors the inhibitor, with a ligand going to the face's Si", "equation": "[C₅HF₆O₂]* + MoO₂Cl₂ → Cl* + [C₅HF₆O₂]MoO₂Cl", "outcome": "DFT converged a saddle, which in the learned potential leads from the whole precursor to the products. On the way in between the inhibitors, the potential found no hump that lay above both its own top of the reaction and a level 1.1 eV under the gas.", "values": [{"quantity": "energy of the saddle, from the layer and the gas apart", "eV": {"r²SCAN+rVV10": 1.33, "HSE06-D3(BJ)": 1.43, "optB88-vdW": 1.2, "rev-vdW-DF2": 1.39}, "agreement": "The slab's 4 methods with dispersion agree on the sign, and span 0.23 eV, or 17% of r²SCAN+rVV10's value."}, {"quantity": "barrier, from the bound precursor to the saddle", "eV": {"r²SCAN+rVV10": 1.81, "HSE06-D3(BJ)": 1.88, "optB88-vdW": 1.73, "rev-vdW-DF2": 1.72}, "agreement": "The slab's 4 methods with dispersion span 0.16 eV, or 9% of r²SCAN+rVV10's value."}, {"quantity": "reaction energy with all the products on the surface, from the layer and the gas apart", "eV": {"r²SCAN+rVV10": -0.07, "HSE06-D3(BJ)": -0.08, "optB88-vdW": -0.03, "rev-vdW-DF2": 0.06}, "agreement": "The slab's 4 methods with dispersion disagree on the sign, and span 0.14 eV, about a value near zero."}, {"quantity": "reaction energy with its last product in the gas, from the layer and the gas apart", "eV": {"r²SCAN+rVV10": 0.54, "HSE06-D3(BJ)": 0.5, "optB88-vdW": 0.73, "rev-vdW-DF2": 0.5}, "agreement": "The slab's 4 methods with dispersion agree on the sign, and span 0.23 eV, or 43% of r²SCAN+rVV10's value."}], "states": [{"state": "the reaction's top", "energy_eV": 1.33, "lengths_Å": {"Mo128–O104": 2.54, "Cl131–Si71": 3.22, "Mo128–Cl131": 2.42, "O104–Si71": 3.0}, "height_of_its_Mo_above_the_undisturbed_layer's_highest_heavy_atom_Å": -0.8, "bonded_neighbours_Å": {"Si71": "N66 1.68, N70 1.71, N58 1.72", "O104": "C103 1.25, Mo128 2.54", "Mo128": "O130 1.67, O129 1.70, O100 2.14, O104 2.54, Cl132 2.32, Cl131 2.42", "Cl131": "Mo128 2.42"}, "bader_charges_e": {"Si71": 3.04, "O104": -1.23, "Mo128": 2.57, "Cl131": -0.61}, "gap_eV": {"r²SCAN+rVV10": 2.09, "HSE06-D3(BJ)": 3.14}, "dipole_e_Å": -1.18}, {"state": "the products on the surface", "energy_eV": -0.07, "lengths_Å": {"Mo128–O104": 2.2, "Cl131–Si71": 2.13, "Mo128–Cl131": 2.8, "O104–Si71": 5.04}, "height_of_its_Mo_above_the_undisturbed_layer's_highest_heavy_atom_Å": -0.8, "bonded_neighbours_Å": {"Si71": "N66 1.72, N70 1.76, N58 1.77, Cl131 2.13", "O104": "C103 1.25, Mo128 2.20", "Mo128": "O130 1.69, O129 1.69, O100 2.13, O104 2.20, Cl132 2.26, Cl131 2.80", "Cl131": "Si71 2.13, Mo128 2.80"}, "bader_charges_e": {"Si71": 3.12, "O104": -1.19, "Mo128": 2.59, "Cl131": -0.76}, "gap_eV": {"r²SCAN+rVV10": 1.3, "HSE06-D3(BJ)": 2.22}, "dipole_e_Å": -0.24}, {"state": "the surface without what leaves", "energy_eV": 0.54, "lengths_Å": {"Cl131–Si71": 2.07}, "bonded_neighbours_Å": {"Si71": "N66 1.74, N70 1.77, N58 1.79, Cl131 2.07", "Cl131": "Si71 2.07"}, "bader_charges_e": {"Si71": 3.13, "Cl131": -0.8}, "gap_eV": {"r²SCAN+rVV10": 1.49, "HSE06-D3(BJ)": 2.51}, "dipole_e_Å": -0.04}]}], "rates": {"celsius": [250, 400, 550], "gas_pressure_Pa": 10, "log10_collisions_with_a_site_per_second": [4.2, 4.2, 4.1], "the_whole_molecule": {"vibrations": "estimated", "entropy_of_adsorption_J_per_mol_K_at_400_C_and_1_bar": -163, "desorption": {"log10_rate_constant_per_second": {"r²SCAN+rVV10": ["at once", "at once", "at once"], "rev-vdW-DF2": ["at once", "at once", "at once"], "optB88-vdW": [12.7, "at once", "at once"], "HSE06-D3(BJ)": ["at once", "at once", "at once"]}}, "log10_share_of_sites_taken_if_it_did_not_react": {"r²SCAN+rVV10": [-9.0, -9.8, -10.3], "rev-vdW-DF2": [-10.4, -10.9, -11.1], "optB88-vdW": [-8.5, -9.4, -9.9], "HSE06-D3(BJ)": [-9.3, -10.0, -10.4], "spread": [1.9, 1.5, 1.2]}}, "reactions": [{"equation": "N–H* + MoO₂Cl₂ → N–MoO₂Cl* + HCl", "vibrations": "calculated and estimated", "over_its_transition_state_from_the_bound_molecule": {"log10_prefactor_per_second_at_400_C": 11.4, "arrhenius_activation_energy_eV_at_400_C": {"r²SCAN+rVV10": 0.82, "rev-vdW-DF2": 0.96, "optB88-vdW": 0.93, "HSE06-D3(BJ)": 0.87}, "log10_rate_constant_per_second": {"r²SCAN+rVV10": [3.5, 5.2, 6.4], "rev-vdW-DF2": [2.2, 4.2, 5.5], "optB88-vdW": [2.5, 4.5, 5.7], "HSE06-D3(BJ)": [3.1, 4.9, 6.1], "spread": [1.3, 1.0, 0.9]}}, "log10_reverse_rate_constant_per_second": {"r²SCAN+rVV10": [9.6, 10.4, 10.9], "rev-vdW-DF2": [9.6, 10.4, 10.9], "optB88-vdW": [9.2, 10.1, 10.7], "HSE06-D3(BJ)": [9.5, 10.4, 10.9], "spread": [0.4, 0.3, 0.2]}, "desorption_of_its_by_product": "at once", "log10_chance_that_a_colliding_molecule_reacts_before_it_leaves": {"r²SCAN+rVV10": [-9.7, -8.7, -8.0], "rev-vdW-DF2": [-12.4, -10.8, -9.7], "optB88-vdW": [-10.2, -9.1, -8.3], "HSE06-D3(BJ)": [-10.4, -9.2, -8.5], "spread": [2.7, 2.1, 1.7]}, "log10_rate_per_site_per_second_if_it_were_the_only_reaction": {"r²SCAN+rVV10": [-5.5, -4.5, -3.9], "rev-vdW-DF2": [-8.2, -6.6, -5.6], "optB88-vdW": [-6.0, -4.9, -4.2], "HSE06-D3(BJ)": [-6.2, -5.1, -4.3], "spread": [2.7, 2.1, 1.7]}}, {"equation": "[C₅HF₆O₂]* + MoO₂Cl₂ → Cl* + [C₅HF₆O₂]MoO₂Cl, where the inhibitor's group is in square brackets", "vibrations": "estimated", "over_its_transition_state_from_the_bound_molecule": {"log10_prefactor_per_second_at_400_C": 11.4, "log10_rate_constant_per_second": {"r²SCAN+rVV10": [-5.3, -1.6, 0.8], "rev-vdW-DF2": [-4.5, -0.9, 1.3], "optB88-vdW": [-4.6, -1.0, 1.2], "HSE06-D3(BJ)": [-6.0, -2.1, 0.3], "spread": [1.5, 1.2, 1.0]}}, "log10_rate_per_site_per_second_if_it_were_the_only_reaction": {"r²SCAN+rVV10": [-14.2, -11.3, -9.5], "rev-vdW-DF2": [-14.8, -11.8, -9.8], "optB88-vdW": [-13.1, -10.4, -8.7], "HSE06-D3(BJ)": [-15.3, -12.1, -10.1], "spread": [2.2, 1.7, 1.4]}}]}}, "on_the_layer_with_one_molecule_missing": {"the_layer_alone": {"room_above_the_roomiest_site_Å": 4.8, "gap_eV": {"r²SCAN+rVV10": 1.56, "HSE06-D3(BJ)": 2.56}, "band_edges_from_the_vacuum_eV": {"r²SCAN+rVV10": {"highest_filled": -5.03, "lowest_empty": -3.47}, "HSE06-D3(BJ)": {"highest_filled": -5.64, "lowest_empty": -3.08}}, "dipole_e_Å": 0.16}, "binding": {"value": {"quantity": "adsorption energy of the whole precursor, which is negative where it binds", "eV": {"r²SCAN+rVV10": -1.2, "HSE06-D3(BJ)": -1.37, "optB88-vdW": -1.22, "rev-vdW-DF2": -0.98}, "agreement": "The slab's 4 methods with dispersion agree on the sign, and span 0.39 eV, or 33% of r²SCAN+rVV10's value."}, "held_by": "bonding of its Mo to the face's N, hydrogen bonding of its Cl to the face's H and hydrogen bonding of its O to the face's H", "shortest_distances_Å": {"its O to the face's H": 2.13, "its Cl to the face's H": 2.42, "its Mo to the face's N": 2.27}, "height_of_its_Mo_above_the_undisturbed_layer's_highest_heavy_atom_Å": -2.0, "bader_charge_of_the_bound_molecule_e": -0.21}, "reactions": [{"sort": "exchange of its Cl with the face's N–H", "equation": "N–H* + MoO₂Cl₂ → N–MoO₂Cl* + HCl"}, {"sort": "an attack at the O that anchors the inhibitor, with a ligand going to the face's Si", "equation": "[C₅HF₆O₂]* + MoO₂Cl₂ → Cl* + [C₅HF₆O₂]MoO₂Cl", "outcome": "DFT converged a saddle, which in the learned potential leads from the whole precursor to the products. On the way in between the inhibitors, the potential found no hump that lay above both its own top of the reaction and a level 1.1 eV under the gas.", "values": [{"quantity": "energy of the saddle, from the layer and the gas apart", "eV": {"r²SCAN+rVV10": 1.27, "HSE06-D3(BJ)": 1.3, "optB88-vdW": 1.17, "rev-vdW-DF2": 1.3}, "agreement": "The slab's 4 methods with dispersion agree on the sign, and span 0.13 eV, or 10% of r²SCAN+rVV10's value."}, {"quantity": "barrier, from the bound precursor to the saddle", "eV": {"r²SCAN+rVV10": 2.48, "HSE06-D3(BJ)": 2.68, "optB88-vdW": 2.38, "rev-vdW-DF2": 2.28}, "agreement": "The slab's 4 methods with dispersion span 0.40 eV, or 16% of r²SCAN+rVV10's value."}, {"quantity": "reaction energy with all the products on the surface, from the layer and the gas apart", "eV": {"r²SCAN+rVV10": -0.36, "HSE06-D3(BJ)": -0.35, "optB88-vdW": -0.34, "rev-vdW-DF2": -0.18}, "agreement": "The slab's 4 methods with dispersion agree on the sign, and span 0.18 eV, or 50% of r²SCAN+rVV10's value."}, {"quantity": "reaction energy with its last product in the gas, from the layer and the gas apart", "eV": {"r²SCAN+rVV10": 0.48, "HSE06-D3(BJ)": 0.46, "optB88-vdW": 0.63, "rev-vdW-DF2": 0.46}, "agreement": "The slab's 4 methods with dispersion agree on the sign, and span 0.17 eV, or 35% of r²SCAN+rVV10's value."}], "states": [{"state": "the reaction's top", "energy_eV": 1.27, "lengths_Å": {"Mo117–O107": 2.49, "Cl120–Si71": 3.21, "Mo117–Cl120": 2.4, "O107–Si71": 3.05}, "height_of_its_Mo_above_the_undisturbed_layer's_highest_heavy_atom_Å": -0.3, "bonded_neighbours_Å": {"Si71": "N66 1.67, N70 1.71, N58 1.72", "O107": "C106 1.25, Mo117 2.49", "Mo117": "O119 1.67, O118 1.71, O103 2.16, O107 2.49, Cl121 2.32, Cl120 2.40", "Cl120": "Mo117 2.40"}, "bader_charges_e": {"Si71": 3.04, "O107": -1.23, "Mo117": 2.58, "Cl120": -0.6}, "gap_eV": {"r²SCAN+rVV10": 2.38, "HSE06-D3(BJ)": 3.33}, "dipole_e_Å": -1.09}, {"state": "the products on the surface", "energy_eV": -0.36, "lengths_Å": {"Mo117–O107": 2.13, "Cl120–Si71": 2.07, "Mo117–Cl120": 4.25, "O107–Si71": 6.62}, "height_of_its_Mo_above_the_undisturbed_layer's_highest_heavy_atom_Å": 0.0, "bonded_neighbours_Å": {"Si71": "N66 1.73, N70 1.76, N58 1.79, Cl120 2.07", "O107": "C106 1.26, Mo117 2.13", "Mo117": "O119 1.67, O118 1.68, O103 2.07, O107 2.13, Cl121 2.30", "Cl120": "Si71 2.07"}, "bader_charges_e": {"Si71": 3.14, "O107": -1.2, "Mo117": 2.6, "Cl120": -0.78}, "gap_eV": {"r²SCAN+rVV10": 0.92, "HSE06-D3(BJ)": 1.85}, "dipole_e_Å": -0.23}, {"state": "the surface without what leaves", "energy_eV": 0.48, "lengths_Å": {"Cl120–Si71": 2.09}, "bonded_neighbours_Å": {"Si71": "N66 1.73, N70 1.76, N58 1.78, Cl120 2.09", "Cl120": "Si71 2.09"}, "bader_charges_e": {"Si71": 3.13, "Cl120": -0.81}, "gap_eV": {"r²SCAN+rVV10": 3.9, "HSE06-D3(BJ)": 4.63}, "dipole_e_Å": 0.2}]}], "rates": {"celsius": [250, 400, 550], "gas_pressure_Pa": 10, "log10_collisions_with_a_site_per_second": [4.2, 4.2, 4.1], "the_whole_molecule": {"vibrations": "estimated", "entropy_of_adsorption_J_per_mol_K_at_400_C_and_1_bar": -179, "desorption": {"log10_prefactor_per_second_at_400_C": 17.3, "arrhenius_activation_energy_eV_at_400_C": {"r²SCAN+rVV10": 1.06, "rev-vdW-DF2": 0.84, "optB88-vdW": 1.07, "HSE06-D3(BJ)": 1.23}, "log10_rate_constant_per_second": {"r²SCAN+rVV10": [7.1, 9.4, 10.8], "rev-vdW-DF2": [9.2, 11.0, 12.1], "optB88-vdW": [7.0, 9.3, 10.7], "HSE06-D3(BJ)": [5.4, 8.1, 9.7], "spread": [3.8, 2.9, 2.4]}}, "log10_share_of_sites_taken_if_it_did_not_react": {"r²SCAN+rVV10": [-2.8, -5.2, -6.7], "rev-vdW-DF2": [-5.0, -6.9, -8.0], "optB88-vdW": [-2.7, -5.1, -6.6], "HSE06-D3(BJ)": [-1.2, -3.9, -5.6], "spread": [3.8, 3.0, 2.4]}}, "reactions": [{"equation": "N–H* + MoO₂Cl₂ → N–MoO₂Cl* + HCl"}, {"equation": "[C₅HF₆O₂]* + MoO₂Cl₂ → Cl* + [C₅HF₆O₂]MoO₂Cl, where the inhibitor's group is in square brackets", "vibrations": "estimated", "over_its_transition_state_from_the_bound_molecule": {"log10_prefactor_per_second_at_400_C": 13.2, "log10_rate_constant_per_second": {"r²SCAN+rVV10": [-11.2, -5.7, -2.3], "rev-vdW-DF2": [-9.3, -4.3, -1.1], "optB88-vdW": [-10.3, -5.0, -1.7], "HSE06-D3(BJ)": [-13.1, -7.3, -3.5], "spread": [3.8, 3.0, 2.4]}}, "log10_rate_per_site_per_second_if_it_were_the_only_reaction": {"r²SCAN+rVV10": [-14.0, -11.0, -9.0], "rev-vdW-DF2": [-14.3, -11.2, -9.1], "optB88-vdW": [-13.0, -10.2, -8.3], "HSE06-D3(BJ)": [-14.4, -11.2, -9.2], "spread": [1.4, 1.0, 0.9]}}]}}, "run_times": ["annealing of the layer with the learned potential PET-MAD and D3(BJ), 2 runs (116 to 127 atoms): 242 to 248 s each on 16 vCPUs (Intel Xeon).", "search for the precursor's poses on the layer with the learned potential PET-MAD and D3(BJ), 2 runs (121 to 132 atoms): 542 to 618 s each on 16 vCPUs (Intel Xeon).", "search for the precursor's reaction in the layer with the learned potential PET-MAD and D3(BJ), 4 runs (121 to 132 atoms): 2,013 to 2,204 s each on 16 vCPUs (Intel Xeon).", "r²SCAN+rVV10 relaxation of a molecule in the DFT code, with the learned potential PET-MAD choosing the steps, 2 runs (2 to 5 atoms): 22 to 24 s each on 8 vCPUs (AMD EPYC).", "r²SCAN+rVV10 single point of a molecule in the DFT code, with a search for lower electronic states, 2 runs (2 to 5 atoms): 28 to 30 s each on 8 vCPUs (AMD EPYC).", "r²SCAN+rVV10 relaxation, with the learned potential PET-MAD choosing the steps, 19 runs (103 to 132 atoms): 25 to 98 s each on 16 vCPUs (AMD EPYC, Intel Xeon).", "anneals by molecular dynamics, and relaxations with a learned potential, and not DFT, 6 runs (121 to 132 atoms): 102 to 174 s each on one shared H100.", "r²SCAN+rVV10 single point, with a search for lower electronic states, 16 runs (103 to 132 atoms): 31 to 315 s each on 16 vCPUs (AMD EPYC, Intel Xeon).", "r²SCAN+rVV10 search for a saddle in the DFT code, with the learned potential PET-MAD choosing the steps, 7 runs (121 to 132 atoms): 68 to 413 s each on 16 vCPUs (AMD EPYC, Intel Xeon).", "r²SCAN+rVV10 relaxation of a molecule in the DFT code, with the learned potential PET-MAD choosing the steps, 2 runs (18 atoms): 57 to 206 s each on 16 vCPUs (AMD EPYC, Intel Xeon).", "r²SCAN+rVV10 single point of a molecule in the DFT code, with a search for lower electronic states, 2 runs (18 atoms): 55 to 63 s each on 16 vCPUs (AMD EPYC).", "rev-vdW-DF2 single point, with a search for lower electronic states, 2 runs (116 to 127 atoms): 31 to 70 s each on 16 vCPUs (AMD EPYC, Intel Xeon).", "optB88-vdW single point, with a search for lower electronic states, 2 runs (116 to 127 atoms): 31 to 128 s each on 16 vCPUs (AMD EPYC, Intel Xeon).", "HSE06-D3(BJ) single point, with a search for lower electronic states, 2 runs (116 to 127 atoms): 15 to 20 s each on one H100.", "rev-vdW-DF2 single point of a molecule in the DFT code, with a search for lower electronic states, 2 runs (2 to 5 atoms): 21 to 27 s each on 8 vCPUs (AMD EPYC, Intel Xeon).", "optB88-vdW single point of a molecule in the DFT code, with a search for lower electronic states, 2 runs (2 to 5 atoms): 24 to 28 s each on 8 vCPUs (AMD EPYC).", "HSE06-D3(BJ) single point of a molecule in the DFT code, with a search for lower electronic states, 2 runs (2 to 5 atoms): 23 to 42 s each on 8 vCPUs (AMD EPYC).", "rev-vdW-DF2 single point of a molecule in the DFT code, with a search for lower electronic states, 2 runs (18 atoms): 45 to 68 s each on 16 vCPUs (AMD EPYC, Intel Xeon).", "optB88-vdW single point of a molecule in the DFT code, with a search for lower electronic states, 2 runs (18 atoms): 40 to 72 s each on 16 vCPUs (Intel Xeon).", "HSE06-D3(BJ) single point of a molecule in the DFT code, with a search for lower electronic states, 2 runs (18 atoms): 12 to 13 s each on one H100.", "rev-vdW-DF2 single points on 7 structures in the DFT code, with a search for lower electronic states, 2 runs (121 to 132 atoms): 414 to 448 s each on 16 vCPUs (AMD EPYC).", "optB88-vdW single points on 7 structures in the DFT code, with a search for lower electronic states, 2 runs (121 to 132 atoms): 283 to 312 s each on 16 vCPUs (AMD EPYC).", "HSE06-D3(BJ) single points on 7 structures in the DFT code, with a search for lower electronic states, 2 runs (121 to 132 atoms): 103 to 134 s each on one H100.", "r²SCAN+rVV10 force constants by finite differences in the DFT code, 2 runs (127 to 132 atoms): 91 to 686 s each on 16 vCPUs (AMD EPYC, Intel Xeon).", "r²SCAN+rVV10 force constants by finite differences in the DFT code (5 atoms): 425 s on 8 vCPUs (Intel Xeon)."]}